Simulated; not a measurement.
{"formula": "LaScO3", "space_group": "Pnma", "property": "relaxed structure and ground state", "method": {"name": "r²SCAN+rVV10", "program": "dft", "in_general": "The crystal is relaxed with density functional theory in a plane-wave PAW code, using r²SCAN+rVV10, with spin. That is r²SCAN, a meta-GGA functional, with the nonlocal rVV10 term for dispersion forces. DFT starts from a learned potential's guess (PET-MAD or PET-OMat) where that lies near the starting structure, and from the starting structure too where the guess goes far. A few collinear magnetic orders are tried wherever a moment survives, and the relaxation keeps the starting symmetry unless such an order lowers it. All this is at 0 K, for perfectly ordered crystals, without zero-point energy, spin–orbit coupling or a Hubbard U."}, "values": {"volume_Å3_per_atom": 13.21, "density_g_per_cm3": 5.83, "formation_energy_eV_per_atom": -3.898, "cohesive_energy_eV_per_atom": 7.3, "band_gap_eV": 4.5, "least_direct_gap_eV": 4.5, "magnetic_order": "none"}, "structure": {"cell": {"a": 5.776, "b": 8.072, "c": 5.666}, "sites": [["La", "4c", 0.0435, 0.25, 0.4895], ["Sc", "4a", 0, 0, 0], ["O", "4c", 0.4688, 0.25, 0.5973], ["O", "8d", 0.2042, 0.5517, 0.7043]], "relaxed_in": "r²SCAN+rVV10", "starting_structure": "a measured one from the Crystallography Open Database", "before_relaxation": {"space_group": "Pnma", "cell": {"a": 5.791, "b": 8.095, "c": 5.68}, "sites": [["La", "4c", 0.0428, 0.25, 0.49], ["Sc", "4a", 0, 0, 0], ["O", "4c", 0.4723, 0.25, 0.5968], ["O", "8d", 0.2042, 0.5521, 0.7073]]}}, "measured": ["Measured at an unlisted temperature: a = 5.791 Å, b = 8.095 Å and c = 5.680 Å (Liferovich and Mitchell, Journal of Solid State Chemistry 177, 2188, 2004; COD 1532823). The relaxed volume is 0.8% smaller. In the measured cell, the relaxed fractional coordinates put every atom within 0.02 Å of its measured place."], "notes_on_the_results": {"notes": ["Relaxed LaScO₃: space group Pnma, 20 atoms in the primitive cell, 13.21 Å³ per atom, 5.83 g/cm³", "Neighbours: La has 8 O at 2.38 to 2.88 Å [2 more O at 3.35 to 3.38 Å]. Sc has 6 O (2 at 2.09, 2 at 2.10 and 2 at 2.11 Å) [ScO₆ octahedron]. O1 has 2 Sc at 2.10 Å (148° apart) and 2 La at 2.38 and 2.53 Å. O2 has 2 Sc at 2.09 and 2.11 Å (149° apart) and 3 La (1 at 2.41, 1 at 2.70 and 1 at 2.88 Å). The shortest La–Sc distance is 3.32 Å and La–La 3.96 Å.", "Formation energy: −3.898 eV per atom, from double hcp La (space group P6_3/mmc), hcp Sc (space group P6_3/mmc, ferromagnetic in r²SCAN+rVV10, unlike the real metal; the moments lower it by about 40 meV per atom) and O₂ molecules.", "Magnetism: no moments survive from a start with parallel spins.", "Band gap (r²SCAN+rVV10): 4.50 eV, direct, at Γ."]}, "run_times": {"this_calculation": ["r²SCAN+rVV10 single point (20 atoms, 36 k-points, spin-polarised): 10 s on 4 vCPUs (AMD EPYC 9R45).", "r²SCAN+rVV10 single point (20 atoms, 150 k-points): 5 s on 16 vCPUs (AMD EPYC).", "r²SCAN+rVV10 relaxation (20 atoms, 36 k-points, 5 steps): 17 s on 4 vCPUs (Intel Xeon 6975P-C).", "r²SCAN+rVV10 single point with band energies (20 atoms, 36 k-points, bands at 72 k-points): 7 s on 16 vCPUs (AMD EPYC).", "r²SCAN+rVV10 single point with band energies, 2 runs (20 atoms, 36 k-points): 9 s (bands at 19 k-points) and 14 s (bands at 15 k-points) on 4 vCPUs.", "Together these used 6.5 vCPU-minutes."]}}